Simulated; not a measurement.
{"formula": "Zr4PdZn", "space_group": "I422", "property": "orbital make-up of the electronic states", "method": {"name": "r²SCAN, with Löwdin's projections of the states", "program": "our DFT code", "known_error": "In our tests on 61 crystals, our DFT code and VASP agreed within 0.05 eV on a centre and 1 point on a share nine times in ten, but another choice of orbitals often changes a share by 10 to 60% of itself, and typically moves a centre by 0.1 eV, or by 0.3 for an early metal's d and 0.7 for a metal's p."}, "notes": ["Our DFT code projects the states on free atoms' orbitals, made orthogonal by Löwdin's method, and our own script averages over energy, so counts and shares are approximate.", "A shell's centre is the mean energy of the middle 80% of its filled states, over all its element's atoms, and its marks are the means around their 10% and 90% points. Its count includes its share of the bonds, so a formally empty shell has one too.", "In our tests against measurement (in arXiv:1505.05245 and arXiv:2007.11150), r²SCAN put the d states of Zn and Cd 1.6 to 3.2 eV too high.", "Energies are from the Fermi level, and states are counted down to −12 eV, or −17 for Zr 4d and Zn 3d. A shell may have gaps between its marks, so its centre is a mean and needn't be a level. Weight in a distant band can pull a mark far out, and the centre too.", "Densities of states are of both spins, and are converged to about 5%, except beside narrow peaks and in dips. Those at the Fermi level are averaged over about 0.1 eV, so beside a steep edge they take in its tail.", "The rest of the states lies in shells that aren't named, such as most elements' outer s, or in no orbital, as between the atoms. Most metals' empty p shells aren't projected on, so their neighbours' counts and shares take in part of that weight."], "structure": {"cell": {"a": 6.762, "c": 5.266}, "sites": [["Zr", "8j", 0.1561, 0.6561, 0.25], ["Pd", "2a", 0, 0, 0], ["Zn", "2b", 0, 0, 0.5]], "relaxed_in": "r²SCAN", "starting_structure": "a calculated one, made by putting other elements into a structure from the Materials Project or the Crystallography Open Database and relaxing it with the learned potential PET-OMat"}, "values": {"filled_shells": {"Zr 4d": {"electrons_per_atom": 3.1, "centre_eV": -1.31, "lower_mark_eV": -4.0, "upper_mark_eV": -0.2}, "Pd 4d": {"electrons_per_atom": 9.2, "centre_eV": -4.06, "lower_mark_eV": -4.6, "upper_mark_eV": -2.9}, "Zn 3d": {"electrons_per_atom": 9.9, "centre_eV": -7.28, "lower_mark_eV": -7.4, "upper_mark_eV": -7.2}}, "states_at_the_fermi_level_per_eV_per_atom": 0.97, "mean_states_per_eV_per_atom_in_ranges_from_the_fermi_level": {"−1.5 to 0 eV": 1.13, "−0.3 to 0 eV": 1.12, "0 to 0.3 eV": 1.03, "0 to 1.5 eV": 0.91}, "shares_at_the_fermi_level_percent": {"Zr 4d": 78, "Pd 4d": 2, "the rest": 19}, "states_at_the_fermi_level_per_eV_per_atom_of_its_element": {"Zr 4d": 1.13, "Pd 4d": 0.15, "Zn 3d": 0.024}}, "ground_state": {"method": "r²SCAN", "program": "our DFT code", "energy_above_hull_meV_per_atom": 25, "magnetic_order": "none"}, "notes_on_the_results": {"notes": ["Within 1.5 eV of the Fermi level the density of states, per eV and atom and averaged over about 0.1 eV, is highest (1.45) at −0.80 eV. It stays above half of that from −1.23 to +1.13 eV. Within 1.5 eV of the Fermi level it is lowest (0.42) at −1.35 eV.", "The remaining notes are on the crystal's structure and ground state.", "The crystal lies 25 meV per atom above another structure of this formula, one built by analogy with a form of Ti₄PdZn, in space group P4/mmm."]}, "run_times": {"this_property": ["Our DFT code, r²SCAN single point with density of states (6 atoms, 9×9×9 k-mesh, 16×16×16 k-mesh for the density of states): 22 s on 16 vCPUs (AMD EPYC)."]}}